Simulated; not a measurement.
{"formula": "BaIn5", "space_group": "P6/mmm", "property": "electric field gradients and quadrupole couplings", "method": {"name": "r²SCAN", "program": "dft", "known_error": "In our tests on 74 crystals, 83 quadrupole couplings of various elements lay typically 10% from the measured ones, and within 25% four times in five, though small ones can be far off."}, "notes": ["The gradients are for atoms at rest. Vzz is the tensor's principal value of largest size. A coupling is the size of eQVzz/h, for the isotope's tabulated quadrupole moment Q (Stone, IAEA, INDC(NDS)-0833, 2021). A site's number counts its element's sites in the structure's order.", "Spin–orbit coupling is left out, which can move the gradients at and beside In. In our tests it moved some heavy elements' by next to nothing, and Bi's in Bi₂Se₃ by over half."], "caution": "Some of these results are doubtful; see the notes after them.", "values": {"sites": {"Ba": {"Vzz_1e21_V_per_m2": -0.53, "asymmetry": 0.0, "isotope": "137Ba", "quadrupole_coupling_size_MHz": 3.02, "highest_NQR_line_MHz": 1.51}, "In1": {"Vzz_1e21_V_per_m2": -3.51, "asymmetry": 0.0, "Vzz_axis": "along c (towards a neighbouring Ba)", "isotope": "115In", "quadrupole_coupling_size_MHz": 65.5, "highest_NQR_line_MHz": 10.9}, "In2": {"Vzz_1e21_V_per_m2": 2.97, "asymmetry": 0.0, "Vzz_axis": "along c (towards a neighbouring In)", "isotope": "115In", "quadrupole_coupling_size_MHz": 55.4, "highest_NQR_line_MHz": 9.24}}}, "structure": {"cell": {"a": 5.197, "c": 7.597}, "sites": [["Ba", "1a", 0, 0, 0], ["In", "1b", 0, 0, 0.5], ["In", "4h", "1/3", "2/3", 0.2918]], "relaxed_in": "r²SCAN", "starting_structure": "a calculated one from the Alexandria database"}, "ground_state": {"method": "r²SCAN", "program": "dft", "energy_above_hull_meV_per_atom": 79, "magnetic_order": "none"}, "notes_on_the_results": {"notes": ["By Löwdin's projections, In1's p orbital along the axis of Vzz holds 0.57 electrons, and the two across it 0.52 each on average; In2's p orbital along the axis of Vzz holds 0.62 electrons, and the two across it 0.65 each on average. These counts move charge from anions to cations, so they compare only between sites with like neighbours, and to about 0.03 electron. In our tests an imbalance of under 0.2 electron followed the gradient poorly.", "At Ba, a coarser mesh of k-points may change the gradient by up to a quarter, or by 0.04 × 10²¹ V/m² where it is small."]}, "run_times": {"this_property": ["r²SCAN single point with electric field gradients (6 atoms, 2,816 k-points): 9 s on 16 vCPUs (AMD EPYC).", "r²SCAN single point with electric field gradients (6 atoms, 1,296 k-points): 9 s on 4 vCPUs (AMD EPYC).", "r²SCAN single point (6 atoms, 700 k-points): 12 s on 4 vCPUs (AMD EPYC).", "Together these used 3.8 vCPU-minutes."]}}